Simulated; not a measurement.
{"step": "CH2NH2* → CHNH2* + H*", "face": "Mo(110)", "about": "Part of a network of reactions for the thermal atomic layer deposition of Mo on itself. The slab was cut from the crystal at rev-vdW-DF2's lattice (a = 3.149 Å), and is 6.7 Å thick, with its lowest 50% of atoms held. In rev-vdW-DF2's tests of this slab with Cl, CO and an adatom, a finer k-mesh than the energies' moved an energy of adsorption by up to 0.03 eV (1.5%), a wider cell (where the site was the same) by 0.02 eV (0.8%), and more held layers by 0.02 eV (0.9%), where the percentages are of those energies' mean size. ", "method": "Plane-wave PAW DFT in our DFT code. rev-vdW-DF2 made the structures and vibrations, from starts that learned potentials proposed, and r²SCAN+rVV10, optB88-vdW and RPBE are single points on those structures. optB88-vdW is close kin to rev-vdW-DF2, so their agreement shows little, and RPBE has no dispersion, so it binds large fragments too weakly. A star marks what is adsorbed. Each fragment is alone in its cell on a clean face, where a film that grows is crowded and rough. Energies are electronic, with no zero-point energy unless they say so. The slab is Mo64, with its lowest 32 atoms held, in a cell of 1.12 nm² by 22.5 Å, with a dipole correction. Its k-mesh is 2×2 shifted for structures and 3×3 for energies, which are extrapolated from a Gaussian smearing of 0.2 eV. Each energy had a search for lower electronic states. rev-vdW-DF2's also tested for a magnet, and the other methods have spin only where it found one. Wavenumbers are with the slab held still, so by the reduced mass the stretch of a bond to one of its atoms is too low, by up to about half where that atom is much the lighter. Reactants and products are each at their lowest found, and apart, from runs that aren't among those timed here. Atoms count as bonded within 1.22 times the sum of their covalent radii plus 0.1 Å, and hollows of different stacking aren't told apart.", "search": "The learned potential PET-MAD began 18 scans and 40 guesses with the bonds half made, and refined the lowest, which it also tried at 24 other places. Another learned potential climbed from 32 copies of the lowest tops. DFT tried 3 of the lowest paths, and a lower one may exist. Moves between sites and conformers are taken to be faster than the step. One calculator jumped between all these structures, which is the likely cause of any warning on its trajectory's energy.", "known_errors": ["Against 15 barriers of small molecules on Ru, Rh, Ir and NiAl, derived from measurements (three are those of functionals that match molecular beams, one of them RPBE), the mean absolute error was 0.41 eV (46% of the mean size) in rev-vdW-DF2, 0.50 (55%) in r²SCAN+rVV10, 0.35 (39%) in optB88-vdW and 0.16 (18%) in RPBE. On average rev-vdW-DF2 put the 7 from the gas 0.56 eV (77%) too low, the 5 splittings on the surface 0.29 eV (31%) too low and the 3 recombinations 0.28 eV (22%) too high. In rev-vdW-DF2, 29 differences between them of over 0.2 eV (0.87 on average) were 58% off, and 86% had the right sign. So rev-vdW-DF2 missed our pass mark (0.2 eV and 25%, with differences under 50% off and 85% right in sign). RPBE met it. Trends between faces are barely tested. No measured case had a halogen, a precursor or a large ligand, or was on Mo or a silicide.", "A random 162 steps were searched again on PET-MAD alone, about three times as hard and from another seed. In rev-vdW-DF2 its top was over 0.1 eV lower (about 14% of a typical barrier) in 24, and that much higher in 11. Only 10 of the lower ones were converged saddles that lead to the products, and those were at most 0.5 eV lower.", "As a test of the program alone, VASP made r²SCAN+rVV10 single points on the same structures for 1099 steps of smaller fragments without spin. Its barriers differed from our DFT code's by a mean 0.004 eV (0.6% of their mean size), and by at most 0.03."], "outcome": "The top is a saddle that was converged on DFT's forces, with a negative curvature along its mode. DFT relaxations from its two sides gave the structures before and after it. Those could stop at 0.05 eV/Å, so either may be a shelf and no true minimum.", "top_above_the_reactants_eV": {"rev-vdW-DF2": 0.57, "r²SCAN+rVV10": 0.59, "optB88-vdW": 0.65, "RPBE": 0.65, "range": "0.08 eV, 13% of their mean size (0.08 eV without RPBE)"}, "reaction_energy_eV": {"rev-vdW-DF2": -0.35, "r²SCAN+rVV10": -0.4, "optB88-vdW": -0.29, "RPBE": -0.28, "range": "0.12 eV, 36% of their mean size (0.11 eV without RPBE)", "signs": "agree"}, "rates": {"about": "By transition-state theory, at kT/h over the highest in free energy of the top and the two sides, with no tunnelling, diffusion or count of equivalent paths. Where two fragments meet, a constant is per site, and is to be multiplied by both coverages. The adsorbate's atoms vibrate harmonically on a rigid slab, with imaginary modes and those under 50 cm⁻¹ raised to that, which understates the entropy of what is loosely bound.", "°C": [200, 300, 400], "forward": {"rev-vdW-DF2_zero_point_change_to_the_top_eV": -0.16, "rev-vdW-DF2_prefactor_over_the_top_at_300_°C_per_s": "4.9e+12", "log10_rate_constant_per_s": {"rev-vdW-DF2": [8.3, 9.1, 9.7], "r²SCAN+rVV10": [8.1, 8.9, 9.5], "optB88-vdW": [7.5, 8.5, 9.1], "RPBE": [7.5, 8.5, 9.1], "range": [0.8, 0.6, 0.6], "range_without_RPBE": [0.8, 0.6, 0.6]}}, "backward": {"rev-vdW-DF2_zero_point_change_to_the_top_eV": -0.03, "rev-vdW-DF2_prefactor_over_the_top_at_300_°C_per_s": "1.2e+13", "log10_rate_constant_per_s": {"rev-vdW-DF2": [3.5, 5.2, 6.4], "r²SCAN+rVV10": [2.8, 4.6, 5.9], "optB88-vdW": [3.3, 5.1, 6.3], "RPBE": [3.5, 5.2, 6.4], "range": [0.7, 0.6, 0.5], "range_without_RPBE": [0.7, 0.6, 0.5]}}}, "in_rev-vdW-DF2": {"apart": {"CH2NH2*": "C to 2 Mo; N to 1 Mo", "CHNH2*": "C to 3 Mo; H to 1 Mo; N to 1 Mo", "H*": "H to 3 Mo"}, "along_the_path": {"before": {"eV_against_the_top_on_the_structures_mesh": -0.55, "parting_C1–H2_Å": 1.11, "bonded": "C to 2 Mo; N to 1 Mo"}, "top": {"eV_against_the_top_on_the_structures_mesh": 0.0, "parting_C1–H2_Å": 1.62, "bonded": "C to 3 Mo; H to 1 Mo (×2); N to 1 Mo"}, "after": {"eV_against_the_top_on_the_structures_mesh": -0.93, "parting_C1–H2_Å": 3.16, "bonded": "C to 3 Mo; H to 3 Mo; H to 1 Mo; N to 1 Mo"}}, "at_the_top": {"bonds_to_the_slab_Å": {"C1–Mo(s)": [2.16, 2.24, 2.31], "H2–Mo(s)": [1.8], "H3–Mo(s)": [2.12], "N4–Mo(s)": [2.23]}, "own_bonds_Å": {"C1–H3": 1.15, "C1–N4": 1.45, "N4–H5": 1.02, "N4–H6": 1.02}, "bader_charge_e": -0.68, "bader_charges_e": {"C1": -0.24, "H2": -0.17, "H3": 0.0, "N4": -1.06, "H5": 0.39, "H6": 0.39}, "work_function_eV": {"clean": 4.84, "with_it": 4.14}, "d_band_centre_of_the_bonded_atoms_when_clean_eV": -0.21, "largest_move_of_a_slab_atom_Å": 0.13, "wavenumbers_cm-1": "944i 151 215 331 361 455 481 584 750 832 1042 1083 1231 1539 1598 2489 3316 3416", "structure_Å": "C1 0.00 0.00 1.52; H2 1.24 -1.00 1.83; H3 -0.84 -0.57 2.05; N4 0.36 1.19 2.26; H5 1.28 1.15 2.71; H6 -0.36 1.57 2.88; Mo(s) -1.53 -0.73 0.06; Mo(s) 0.27 1.81 0.12; Mo(s) 1.31 -0.85 0.03"}}, "run_times": ["a search for a fragment's poses with the learned potential PET-MAD (70 atoms): 76 s on 16 vCPUs (AMD EPYC).", "a search for a step's saddles with the learned potential PET-MAD (70 atoms): 458 s on 16 vCPUs (AMD EPYC).", "rev-vdW-DF2 search for a saddle and its ends in our DFT code, with the learned potential PET-MAD choosing the steps, 2 runs (70 atoms): 296 to 508 s each on 16 vCPUs (AMD EPYC).", "rev-vdW-DF2 relaxation of a slab in our DFT code (64 atoms): 29 s on 16 vCPUs (AMD EPYC).", "rev-vdW-DF2 single point on a slab in our DFT code, with a search for lower electronic states, 3 runs (64 to 70 atoms): 19 to 258 s each on 16 vCPUs (AMD EPYC).", "r²SCAN+rVV10 single point on a slab in our DFT code, with a search for lower electronic states, 2 runs (64 to 70 atoms): 123 to 139 s each on 16 vCPUs (AMD EPYC).", "optB88-vdW single point on a slab in our DFT code, with a search for lower electronic states, 2 runs (64 to 70 atoms): 37 to 40 s each on 16 vCPUs (AMD EPYC).", "RPBE single point on a slab in our DFT code, with a search for lower electronic states, 2 runs (64 to 70 atoms): 32 to 45 s each on 16 vCPUs (AMD EPYC).", "searches for saddles and their ends with a learned potential, and not DFT (70 atoms): 17 s on one shared H100.", "rev-vdW-DF2 force constants of an adsorbate by finite differences in our DFT code (70 atoms): 459 s on 16 vCPUs (AMD EPYC)."]}